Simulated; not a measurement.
{"formula": "La2RhIr3Sn4", "space_group": "P-4m2", "property": "optical response and colour of a metal", "method": {"name": "r²SCAN", "program": "dft", "known_error": "In our tests on 21 metals, its reflectance near 633 nm missed the measured one by 4 percentage points in the median, but by 19 to 28 in copper, TiN and AuAl₂, and in an earlier test by 38 in VN."}, "notes": ["The spectrum is that of independent particles, without local fields or spin–orbit coupling. The free electrons' damping isn't calculated, but taken as 0.1 eV. The transitions between bands are smeared by 0.1 eV, and their lifetimes, which would smooth peaks and dips, are left out.", "A reflectance is a flat surface's at normal incidence, and the colour is that of its mirror reflection in daylight. They and ε are means over polarisations. The film is free-standing and has that mean ε, and the sunlight is AM1.5G. The sphere is far smaller than the wavelength, and a value for a range is a mean over photon energy.", "r²SCAN misplaces the f levels of La, so the transitions from or to them are unreliable.", "The lowest plasmon is taken as the first energy at which ε₁ rises through zero with an ε₂ under 2, or under 5 if that zero is sharp. The strongest peak of energy loss can lie far higher. Over 8 eV ε₁ often grazes zero, so the plasmon can be many eV wide, and another zero could have counted. Its energy hasn't been tested against measurement."], "structure": {"cell": {"a": 4.497, "c": 10.844}, "sites": [["La", "2g", 0, 0.5, 0.2507], ["Rh", "1a", 0, 0, 0], ["Ir", "1b", 0.5, 0.5, 0], ["Ir", "2g", 0, 0.5, 0.6328], ["Sn", "1c", 0.5, 0.5, 0.5], ["Sn", "1d", 0, 0, 0.5], ["Sn", "2g", 0, 0.5, 0.8723]], "relaxed_in": "r²SCAN", "starting_structure": "a calculated one from the Alexandria database"}, "values": {"unscreened_plasma_energy_of_free_electrons_eV": 3.65, "least_unscreened_plasma_energy_over_polarisations_eV": 2.08, "polarisation_of_plasmon_and_onset": "across c", "lowest_plasmon_eV": 14.34, "interband_onset_eV": null, "reflectance_percent": {"450 nm": 46, "550 nm": 48, "633 nm": 49, "650 nm": 48}, "permittivity_at_633_nm": {"ε1": 1.0, "ε2": 15}, "interband_ε2": {"0.5 eV": 40, "0.75 eV": 47, "1 eV": 47, "1.25 eV": 29, "1.5 eV": 19, "2 eV": 15, "3 eV": 10, "5 eV": 7.2}, "colour_CIELAB": {"L*": 75, "a*": 0, "b*": 3, "C*": 3}, "sunlight_absorbed_by_an_opaque_piece_percent": 44, "daylight_through_a_10_nm_film_percent": 30, "width_of_hyperbolic_range_eV": 0.0, "absorption_of_a_small_sphere_in_water_um2_per_um3": {"400 to 700 nm": 19, "700 to 1350 nm": 6.2}, "mean_interband_ε2_from_800_to_2500_nm": 37}, "ground_state": {"method": "r²SCAN", "program": "dft", "energy_above_hull_meV_per_atom": 0, "magnetic_order": "none"}, "notes_on_the_results": {"notes": ["The free electrons' plasma energy is 3.65 eV (4.2 across c and 2.1 along c). The plasmon is given for light polarised across c, where the crystal conducts best. That polarisation's ε₁ first rises through zero at 1.75 eV, but with an ε₂ of 16 that is too damped to count as a plasmon. The lowest zero that is sharp, or has little loss, is the plasmon at 14.34 eV.", "Up to 8 eV, the mean ε₂ of the transitions between bands has a local peak of 51 at 0.9 eV. For light polarised across c, the ε₂ of the transitions between bands is already over 1 at 0.3 eV, the lowest energy that is looked at, so no onset is given. A clear window, in which it stays under 1 just above the plasmon, is looked for only where the plasmon lies under 5 eV.", "At 633 nm, by axis, ε is 2.3 + 17i across c and −1.5 + 12i along c.", "The absorption of a small sphere of it in water has no strong, clear peak between 0.5 and 5 eV, but rises to 53 μm² per μm³ by 5 eV. The sphere's plasmon needs ε₁ near −3.5 and a small ε₂.", "From 4.56 eV to 7.04 eV, ε₁ is negative for one polarisation and positive for another, and that is the widest of several such stretches. But to count as hyperbolic it has to be larger in size than ε₂ in both, and no such range is 0.05 eV wide. Within that stretch it comes nearest at 4.85 eV, where ε is 1.5 + 6.9i across c and −1.8 + 8.3i along c."]}, "run_times": {"this_property": ["r²SCAN single point with independent-particle optics (10 atoms, 256 k-points, 128-point k-mesh for the optics, 183 bands, k·p interpolation between the k-points): 2.6 min on 4 vCPUs (AMD EPYC)."]}}